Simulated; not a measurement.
{"formula": "Ce2Te3", "space_group": "Pnma", "property": "a calculation that gave no result", "of": {"calculation": "relaxation and ground state"}, "method": {"name": "r²SCAN+rVV10", "program": "dft"}, "structure": {"cell": {"a": 12.381, "b": 4.482, "c": 12.155}, "sites": [["Ce", "4c", 0.0115, 0.25, 0.1871], ["Ce", "4c", 0.1936, 0.25, 0.5026], ["Te", "4c", 0.121, 0.25, 0.944], ["Te", "4c", 0.2727, 0.25, 0.1999], ["Te", "4c", 0.4547, 0.25, 0.8747]], "relaxed_in": null, "starting_structure": "a calculated one from the Materials Project"}, "notes_on_the_results": {"notes": ["The electrons settled in another state when the bands were calculated."]}, "run_times": {"relaxation_and_ground_state": ["r²SCAN+rVV10 single point, 48 runs (20 atoms): from 1.8 min (84 k-points, light settings) to 71 min (84 k-points, spin-polarised, light settings) on 16 vCPUs, summing to 21 h.", "r²SCAN+rVV10 single point, 8 runs (spin-polarised): from 14 min (40 atoms, 54 k-points, light settings) to 4.3 h (40 atoms, 72 k-points) on 32 vCPUs, summing to 12 h.", "r²SCAN+rVV10 relaxation, 2 runs (20 atoms, spin-polarised): 10 min (81 k-points, 5 steps) and 15 min (84 k-points, 6 steps) on 16 vCPUs (AMD EPYC).", "r²SCAN+rVV10 relaxation, 4 runs (spin-polarised): from 35 min (20 atoms, 81 k-points, 5 steps) to 1.9 h (40 atoms, 16 k-points, 5 steps) on 32 vCPUs (AMD EPYC), summing to 3.8 h.", "r²SCAN+rVV10 single point, with its SCF unconverged, 7 runs (spin-polarised): from 9.1 min (20 atoms, 144 k-points) to 78 min (40 atoms, 72 k-points) on 16 vCPUs (AMD EPYC), summing to 2.6 h.", "r²SCAN+rVV10 relaxation, with its SCF unconverged, 4 runs (spin-polarised): from 9.3 min (20 atoms, 144 k-points) to 11 min (40 atoms, 16 k-points) on 16 vCPUs (AMD EPYC), summing to 40 min.", "r²SCAN+rVV10 single point with band energies, with its SCF unconverged, 3 runs (20 atoms, 144 k-points, bands at 74 k-points, spin-polarised): 9.5 to 20 min each on 16 vCPUs (AMD EPYC), summing to 39 min.", "r²SCAN+rVV10 single point with band energies (20 atoms, 144 k-points, bands at 74 k-points, spin-polarised): 19 min on 32 vCPUs (AMD EPYC).", "r²SCAN+rVV10 single point with band energies, 2 runs (20 atoms, 144 k-points, bands at 74 k-points, spin-polarised): 9.2 to 11 min each on 16 vCPUs (AMD EPYC).", "Together these used 918 vCPU-hours."]}}